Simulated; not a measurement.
{"formula": "EuZn5", "space_group": "P6/mmm", "property": "magnetic moments under pressure", "method": {"name": "r²SCAN, from cells of slightly less and more volume with the shape and atoms relaxed, at 0 K", "program": "dft", "known_error": "In our tests of r²SCAN on three strongly magnetic metals, the net moment's fall with pressure was within 12% of the measured one in two of them, but three times too small in YFe₂, and in 29 crystals whose d ln m/d ln V was 1 or more, another meta-GGA found no magnetic order in half, and typically differed by a factor of two in the rest."}, "notes": ["The remaining notes are on the crystal's structure and ground state.", "r²SCAN puts Eu's filled 4f levels too high, which narrows the gap of a compound of divalent Eu or closes it, and its volume can be 5% too small.", "r²SCAN can choose the wrong magnetic order in a metal."], "caution": "The crystal's structure or ground state is in some doubt; see the notes after the results.", "structure": {"cell": {"a": 5.373, "c": 4.198}, "sites": [["Eu", "1a", 0, 0, 0], ["Zn", "2c", "1/3", "2/3", 0], ["Zn", "3g", 0.5, 0, 0.5]], "relaxed_in": "r²SCAN", "starting_structure": "a measured one from the Crystallography Open Database"}, "values": {"log_moment_slope_with_log_volume": 0.04, "hydrostatic_bulk_modulus_GPa": 71.4}, "ground_state": {"method": "r²SCAN", "program": "dft", "energy_above_hull_meV_per_atom": 0, "magnetic_order": "antiferromagnetic"}, "notes_on_the_results": {"notes": ["With 2% less and more volume (steps of 0.02 in ln V), and the shape and atoms relaxed, in the same magnetic order, the pressure changes by +1.50 and −1.36 GPa, which is a bulk modulus of 71.4 GPa. Each 1% of volume changes a by 0.38% and c by 0.24%.", "The integral of the spin density's size, which is 1.20 μB per atom, changes by −0.08% when squeezed and by +0.08% when stretched, so d ln m/d ln V is 0.04.", "The remaining notes are on the crystal's structure and ground state.", "Its volume ends 5% smaller than in the measured structure from which it began, which is beyond the usual error.", "A non-collinear magnetic order, of which none was calculated, is likely to be lower.", "In its magnetic order, a distortion strains the crystal by up to 0.3%, which is averaged out in the structure that is given."]}, "run_times": {"this_property": ["r²SCAN relaxation in a fixed cell, 6 runs (12 atoms, 500 k-points, spin-polarised): from 20 s (1 step) to 48 s (3 steps) on 16 vCPUs (AMD EPYC), summing to 2.8 min."]}}